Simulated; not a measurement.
{"material": "Sc on GaAs(110)", "family": "semiconductors under one contact", "design": {"semiconductor": "GaAs", "face": "(110)", "contact": "Sc"}, "name": "Sc on GaAs(110)", "semiconductor": "GaAs", "semiconductor_face": "(110)", "contact": "Sc", "contact_structure": "hcp", "contact_space_group": "P6_3/mmc", "spin": "none, so any magnetic order is left out", "terminating_element": null, "segregated_element": null, "method": "Periodic cells of alternating semiconductor and contact, each with two interfaces and its own orientation of the contact, which takes the strain. The learned potential PET-MAD chose each cell's endings and arrangement. Our DFT code then relaxed all but the semiconductor's middle in r²SCAN (PAW, 480 eV). A barrier joins r²SCAN's Fermi level to the bulk's HSE06 band edges through the electrostatic potential in that middle, with spin–orbit coupling in the valence edge. It and the interface energy are means of the cell's two interfaces. The interface energy is against the bulk semiconductor and the strained contact, whose strain energy is the learned potential's, at the chemical potentials given, which are in the middle of any range that is left free, and against the pure element for any added atoms. That with no reservoir has each cell at the potentials that favour it least, of those that the two crystals allow. A relaxation has settled once its forces are under 0.12 eV/Å and the next step promises under 0.03 eV, or once they are under 0.35 eV/Å and two steps have gained under 0.03 eV.", "check_against_measurements": {"summary": "The calculated electron barriers were compared with 84 published values, for cleanly laid metals and a few silicides on 16 semiconductors, and their difference between two semiconductors under one contact was 0.42 eV off (root mean square), or 0.38 eV without two partly finished cases. Diamond, SiC, GaN and ZnO were then set aside, as their barriers had been 0.6 to 1.2 eV off in separate checks of changing the contact, and on the other eleven it was 0.30 eV off, against 0.58 eV for predicting none, with barriers that were 0.16 eV too low on average, and nearly 0.4 eV on ZnS, ZnTe and CdTe. The difference between two contacts on one III–V crystal was worse than predicting none, and so was that between two nitrides or other such compounds on Si or Ge. On Ge, counting a later comparison, six of the seven contacts that were calculated under 0.35 eV measure 0.49 to 0.60. The ordered alloys, InAs, GaSb, AlSb, AlP, BP, BAs, BeTe, CdSe, the polar faces of CdS, compound contacts on any of these but Si and Ge, hole barriers, interface energies and the effect of changing the face are unchecked.", "properties": {"electron barrier": {"bar": "missed, with an error in a change of 0.42 eV, against a bar of 0.40 and 1.50 for predicting no change, once two partly finished cases are counted", "least_change_taken_as_resolved": "0.45 eV"}}, "failed": {"a barrier's change between two contacts on one III–V crystal": "an error in a change of 0.22 eV, against a bar of 0.40 and 0.17 for predicting no change", "a barrier's change between two nitrides or other such compounds on Si or Ge": "an error in a change of 0.36 eV, against a bar of 0.40 and 0.26 for predicting no change"}}, "notes": ["arsenic's chemical potential is against its layers as r²SCAN relaxed them, which lie much further apart than in grey arsenic", "every interface is clean and at 0 K; the search lets the outer 3 to 4 Å of each crystal mix, which for a reactive metal can take up most or all of the contact, as that may be only 11 Å thick", "the search is short and can miss the lowest arrangement, and the barriers have no image lowering or band bending", "the k-mesh is shifted to leave out the zone's centre, so states at a band's very edge aren't sampled; a negative barrier means that the Fermi level lies in the band, and its size is rough", "VASP supplied the band edges' small steps from the k-mesh to the true extrema, and the spin–orbit shift"], "caution": "Some of these results are doubtful; see the notes after them.", "electron_barrier_eV": 0.38, "hole_barrier_eV": 0.84, "hse06_band_gap_eV": 1.23, "interface_energy_J_per_m2": -2.79, "interface_energy_with_no_reservoir_J_per_m2": -2.59, "values_are": "means over the cells", "cells_without_a_result": 0, "barrier_standard_error_eV": 0.11, "barrier_standard_error_is": "from the difference between a cell's two interfaces", "chemical_potentials_against_the_elements_eV": {"Ga": -0.45, "As": -0.45, "Sc": 0.0}, "cells": [{"contact_face": "(10-10)", "contact_strains_percent": [4.3, -5.3], "area_angstrom2": 68.2, "formula": "As45Ga43Sc40", "electron_barrier_eV": 0.59, "hole_barrier_eV": 0.63, "interface_energy_J_per_m2": -3.04, "rough_electron_barriers_at_the_semiconductors_upper_and_lower_faces_from_the_field_in_its_middle_eV": [0.28, 0.9], "k_mesh": [4, 4, 1], "largest_force_eV_per_angstrom": 0.077, "relaxation_settled": true, "thickest_mixed_layer_angstrom": 8.5, "contact_atoms": 40, "contact_atoms_over_3.6_angstrom_from_the_semiconductors": 2, "structure_from_the_learned_potential": {"lattice_angstrom": [[4.01, 5.671, 0.0], [-8.019, 5.671, 0.0], [-3.271, -1.934, 42.3]], "species": ["Ga", "Sc", "As", "Sc", "Sc", "Sc", "Sc", "Sc", "As", "As", "Ga", "As", "Sc", "Sc", "Sc", "Sc", "Sc", "Ga", "Ga", "Sc", "As", "Ga", "As", "Ga", "Sc", "Ga", "As", "Sc", "As", "Ga", "Ga", "As", "Ga", "Ga", "As", "Ga", "As", "As", "Ga", "As", "Ga", "As", "Ga", "As", "Ga", "As", "Ga", "As", "Ga", "As", "Ga", "As", "Ga", "As", "Ga", "As", "Ga", "As", "Ga", "As", "Ga", "As", "Ga", "As", "Ga", "As", "Ga", "As", "Ga", "As", "Ga", "As", "Ga", "As", "Ga", "As", "Ga", "As", "Ga", "As", "As", "As", "As", "Ga", "Ga", "Ga", "Ga", "Ga", "As", "As", "Ga", "As", "Sc", "As", "Sc", "Sc", "As", "Ga", "Sc", "Sc", "Ga", "Ga", "As", "Sc", "Sc", "Sc", "Sc", "Ga", "Sc", "As", "As", "As", "Sc", "Sc", "Sc", "Sc", "Sc", "Sc", "Sc", "Sc", "Sc", "Sc", "Sc", "Sc", "Sc", "Sc", "Sc", "Sc"], "cartesian_positions_angstrom": [[-4.811, 6.248, -19.112], [-0.516, 3.219, -18.628], [-3.114, 3.038, -18.463], [1.178, 6.038, -18.087], [-1.717, 9.166, -17.878], [-5.416, 8.733, -17.671], [-7.614, 6.088, -17.412], [-2.369, 5.548, -17.454], [-4.971, 6.211, -16.645], [0.339, 4.008, -16.245], [-0.597, 7.149, -16.005], [-3.726, 9.514, -15.819], [-2.113, 2.734, -15.747], [2.355, 5.451, -14.917], [-5.466, 4.424, -14.796], [-3.082, 7.111, -14.767], [-6.836, 7.78, -14.422], [-3.044, 4.446, -13.694], [-0.236, 7.872, -13.601], [-0.479, 5.102, -13.649], [-5.03, 6.341, -13.082], [-1.445, 2.256, -12.992], [1.759, 4.156, -12.657], [-2.183, 4.993, -11.378], [-4.373, 8.409, -11.496], [-0.229, 6.804, -11.261], [-1.826, 8.486, -10.478], [0.164, 3.28, -10.598], [2.072, 7.246, -10.343], [-4.063, 11.092, -10.391], [-4.403, 4.967, -10.192], [-6.016, 7.014, -9.943], [-1.956, 2.858, -8.045], [-2.038, 8.609, -7.976], [0.026, 4.345, -8.15], [-5.997, 8.526, -7.951], [-4.054, 10.012, -8.039], [-3.98, 4.227, -7.902], [-4.01, 5.671, -6.015], [-2.005, 7.088, -6.015], [0.0, 0.0, -6.015], [-6.015, 7.088, -6.015], [0.0, 5.671, -6.015], [-2.005, 1.418, -6.015], [-2.005, 8.506, -4.01], [-4.01, 4.253, -4.01], [2.005, 2.835, -4.01], [-4.01, 9.924, -4.01], [-2.005, 2.835, -4.01], [0.0, 4.253, -4.01], [-4.01, 5.671, -2.005], [-2.005, 7.088, -2.005], [0.0, 0.0, -2.005], [-6.015, 7.088, -2.005], [0.0, 5.671, -2.005], [-2.005, 1.418, -2.005], [-2.005, 8.506, 0.0], [-4.01, 4.253, 0.0], [2.005, 2.835, 0.0], [-4.01, 9.924, 0.0], [-2.005, 2.835, 0.0], [0.0, 4.253, 0.0], [-4.01, 5.671, 2.005], [-2.005, 7.088, 2.005], [0.0, 0.0, 2.005], [-6.015, 7.088, 2.005], [0.0, 5.671, 2.005], [-2.005, 1.418, 2.005], [-2.005, 8.506, 4.01], [-4.01, 4.253, 4.01], [2.005, 2.835, 4.01], [-4.01, 9.924, 4.01], [-2.005, 2.835, 4.01], [0.0, 4.253, 4.01], [-4.01, 5.671, 6.015], [-2.005, 7.088, 6.015], [0.0, 0.0, 6.015], [-6.015, 7.088, 6.015], [0.0, 5.671, 6.015], [-2.005, 1.418, 6.015], [-3.962, 10.067, 8.016], [-0.003, 4.229, 8.072], [-4.012, 4.171, 8.044], [-5.963, 8.617, 7.932], [-2.052, 8.443, 8.041], [-1.955, 2.715, 8.14], [-7.761, 6.064, 9.94], [-4.171, 5.834, 9.874], [-1.872, 6.825, 10.024], [-5.9, 7.639, 10.149], [-0.032, 5.153, 10.406], [1.898, 7.046, 10.493], [-0.49, 8.948, 10.855], [-3.006, 9.727, 11.207], [2.47, 4.488, 11.731], [-3.59, 7.212, 12.161], [-3.603, 4.621, 13.127], [0.066, 3.985, 13.139], [-6.239, 4.978, 13.506], [-2.812, 2.099, 13.416], [-0.25, 1.068, 13.282], [-5.9, 8.028, 13.738], [-1.624, 7.734, 13.954], [-1.774, 5.238, 14.942], [-3.739, 8.148, 15.594], [2.137, 5.099, 15.138], [0.049, 2.376, 15.63], [-7.244, 5.266, 16.094], [-4.73, 3.707, 15.904], [-2.506, 2.199, 16.141], [0.15, 4.702, 16.83], [-3.626, 5.824, 16.976], [-5.917, 6.992, 17.962], [-2.049, 4.052, 18.166], [-0.04, 6.967, 18.213], [-4.144, 9.813, 18.354], [-2.994, 7.08, 19.193], [0.891, 4.016, 19.276], [-5.066, 4.235, 19.102], [-0.945, 1.305, 18.868], [-1.098, 5.601, 21.122], [-5.034, 8.292, 21.05], [-2.958, 2.721, 20.926], [-7.01, 5.707, 20.997], [-4.037, 5.427, 21.98], [-0.004, 2.828, 22.071], [-1.992, 8.534, 21.816], [1.999, 5.541, 21.715]]}, "structure_relaxed_in_r2scan": {"lattice_angstrom": [[4.01, 5.671, 0.0], [-8.019, 5.671, 0.0], [-3.021, -2.231, 42.355]], "species": ["Ga", "Sc", "As", "Sc", "Sc", "Sc", "Sc", "Sc", "As", "As", "Ga", "As", "Sc", "Sc", "Sc", "Sc", "Sc", "Ga", "Ga", "Sc", "As", "Ga", "As", "Ga", "Sc", "Ga", "As", "Sc", "As", "Ga", "Ga", "As", "Ga", "Ga", "As", "Ga", "As", "As", "Ga", "As", "Ga", "As", "Ga", "As", "Ga", "As", "Ga", "As", "Ga", "As", "Ga", "As", "Ga", "As", "Ga", "As", "Ga", "As", "Ga", "As", "Ga", "As", "Ga", "As", "Ga", "As", "Ga", "As", "Ga", "As", "Ga", "As", "Ga", "As", "Ga", "As", "Ga", "As", "Ga", "As", "As", "As", "As", "Ga", "Ga", "Ga", "Ga", "Ga", "As", "As", "Ga", "As", "Sc", "As", "Sc", "Sc", "As", "Ga", "Sc", "Sc", "Ga", "Ga", "As", "Sc", "Sc", "Sc", "Sc", "Ga", "Sc", "As", "As", "As", "Sc", "Sc", "Sc", "Sc", "Sc", "Sc", "Sc", "Sc", "Sc", "Sc", "Sc", "Sc", "Sc", "Sc", "Sc", "Sc"], "cartesian_positions_angstrom": [[-4.859, 6.172, -19.097], [-0.352, 3.278, -18.725], [-2.925, 3.048, -18.432], [1.26, 6.042, -18.088], [-1.529, 9.183, -17.885], [-5.274, 8.707, -17.742], [-7.532, 6.068, -17.441], [-2.324, 5.584, -17.485], [-4.904, 6.202, -16.631], [0.422, 3.968, -16.283], [-0.537, 7.118, -15.981], [-3.629, 9.478, -15.85], [-2.009, 2.703, -15.761], [2.456, 5.419, -14.916], [-5.387, 4.414, -14.778], [-3.046, 7.061, -14.727], [-6.812, 7.776, -14.422], [-2.941, 4.391, -13.644], [-0.073, 7.842, -13.622], [-0.419, 5.108, -13.684], [-5.015, 6.341, -13.074], [-1.348, 2.202, -13.038], [1.805, 4.154, -12.656], [-2.194, 5.261, -11.413], [-4.354, 8.38, -11.475], [-0.105, 6.813, -11.299], [-1.794, 8.432, -10.492], [0.197, 3.301, -10.629], [2.14, 7.255, -10.33], [-4.058, 11.06, -10.363], [-4.387, 5.02, -10.173], [-6.056, 7.017, -9.926], [-1.949, 2.855, -8.046], [-2.047, 8.568, -8.006], [0.01, 4.369, -8.159], [-6.036, 8.529, -7.942], [-4.06, 9.984, -8.005], [-3.993, 4.207, -7.893], [-4.01, 5.671, -6.015], [-2.005, 7.088, -6.015], [0.0, 0.0, -6.015], [-6.015, 7.088, -6.015], [0.0, 5.671, -6.015], [-2.005, 1.418, -6.015], [-2.005, 8.506, -4.01], [-4.01, 4.253, -4.01], [2.005, 2.835, -4.01], [-4.01, 9.924, -4.01], [-2.005, 2.835, -4.01], [0.0, 4.253, -4.01], [-4.01, 5.671, -2.005], [-2.005, 7.088, -2.005], [0.0, 0.0, -2.005], [-6.015, 7.088, -2.005], [0.0, 5.671, -2.005], [-2.005, 1.418, -2.005], [-2.005, 8.506, 0.0], [-4.01, 4.253, 0.0], [2.005, 2.835, 0.0], [-4.01, 9.924, 0.0], [-2.005, 2.835, 0.0], [0.0, 4.253, 0.0], [-4.01, 5.671, 2.005], [-2.005, 7.088, 2.005], [0.0, 0.0, 2.005], [-6.015, 7.088, 2.005], [0.0, 5.671, 2.005], [-2.005, 1.418, 2.005], [-2.005, 8.506, 4.01], [-4.01, 4.253, 4.01], [2.005, 2.835, 4.01], [-4.01, 9.924, 4.01], [-2.005, 2.835, 4.01], [0.0, 4.253, 4.01], [-4.01, 5.671, 6.015], [-2.005, 7.088, 6.015], [0.0, 0.0, 6.015], [-6.015, 7.088, 6.015], [0.0, 5.671, 6.015], [-2.005, 1.418, 6.015], [-4.008, 10.017, 8.061], [-0.018, 4.264, 8.119], [-3.983, 4.149, 7.912], [-6.012, 8.564, 7.929], [-2.041, 8.5, 7.998], [-1.978, 2.71, 8.152], [-7.918, 5.938, 10.043], [-4.045, 5.448, 9.93], [-2.061, 7.015, 9.984], [-5.859, 7.221, 9.968], [-0.117, 5.59, 10.351], [1.897, 7.208, 10.397], [-1.156, 9.074, 11.499], [-3.574, 9.974, 11.899], [2.074, 4.056, 10.889], [-3.791, 7.056, 12.149], [-3.986, 4.715, 13.479], [0.367, 4.708, 12.98], [-6.515, 5.791, 13.81], [-3.073, 1.983, 13.383], [-0.359, 2.241, 13.232], [-5.913, 8.502, 13.654], [-1.794, 7.624, 13.947], [-1.742, 5.038, 14.873], [-3.94, 8.007, 15.592], [2.284, 5.272, 15.228], [0.357, 2.269, 16.009], [-7.232, 5.17, 16.376], [-4.786, 3.703, 15.897], [-2.411, 2.271, 15.977], [0.222, 4.774, 16.713], [-3.406, 5.71, 17.038], [-5.684, 6.697, 18.2], [-1.808, 3.86, 18.154], [0.162, 6.911, 18.177], [-3.68, 9.42, 18.605], [-2.714, 6.714, 19.383], [1.191, 3.8, 19.042], [-4.756, 4.029, 19.233], [-0.604, 1.008, 18.996], [-0.72, 5.357, 21.125], [-4.847, 7.977, 21.14], [-2.695, 2.465, 20.912], [-6.644, 5.469, 21.251], [-3.659, 5.105, 22.058], [0.187, 2.608, 22.026], [-1.762, 8.247, 21.855], [2.345, 5.242, 21.674]]}}, {"contact_face": "(0001)", "contact_strains_percent": [0.4, -1.6], "area_angstrom2": 113.7, "formula": "As66Ga58Sc86", "electron_barrier_eV": 0.33, "hole_barrier_eV": 0.89, "interface_energy_J_per_m2": -2.74, "rough_electron_barriers_at_the_semiconductors_upper_and_lower_faces_from_the_field_in_its_middle_eV": [0.42, 0.25], "depth_of_the_deepest_atom_whose_bonding_differs_from_the_bulks_angstrom": 6.0, "k_mesh": [4, 2, 1], "largest_force_eV_per_angstrom": 0.064, "relaxation_settled": true, "thickest_mixed_layer_angstrom": 5.7, "contact_atoms": 86, "contact_atoms_over_3.6_angstrom_from_the_semiconductors": 36, "structure_from_the_learned_potential": {"lattice_angstrom": [[-8.019, 5.671, 0.0], [-4.01, -11.341, 0.0], [-0.219, -4.891, 42.105]], "species": ["Sc", "Sc", "Sc", "Sc", "Sc", "Sc", "Sc", "Sc", "Sc", "Sc", "Sc", "Sc", "As", "As", "As", "As", "As", "Ga", "Sc", "Sc", "Sc", "Sc", "Sc", "Sc", "Sc", "Sc", "Sc", "As", "As", "As", "As", "Sc", "Ga", "Sc", "Sc", "Ga", "Ga", "As", "As", "Ga", "Ga", "Sc", "Ga", "As", "Ga", "Ga", "Ga", "As", "Ga", "As", "As", "As", "Ga", "As", "Ga", "As", "Ga", "As", "Ga", "As", "Ga", "As", "Ga", "As", "Ga", "As", "Ga", "As", "Ga", "As", "Ga", "As", "Ga", "As", "Ga", "As", "Ga", "As", "Ga", "As", "Ga", "As", "Ga", "As", "Ga", "As", "Ga", "As", "Ga", "As", "Ga", "As", "Ga", "As", "Ga", "As", "Ga", "As", "Ga", "As", "Ga", "As", "Ga", "As", "Ga", "As", "Ga", "As", "Ga", "As", "Ga", "As", "Ga", "As", "Ga", "As", "Ga", "As", "Ga", "As", "Ga", "As", "As", "As", "As", "Ga", "As", "As", "Ga", "Ga", "Ga", "Ga", "Sc", "Ga", "Sc", "Sc", "Ga", "Ga", "As", "As", "Sc", "As", "Ga", "As", "Sc", "Ga", "Sc", "Sc", "Sc", "Sc", "Sc", "Sc", "Sc", "As", "Ga", "Sc", "As", "Ga", "As", "As", "As", "As", "Sc", "Sc", "Sc", "Sc", "Sc", "Sc", "Sc", "Sc", "Sc", "Sc", "Sc", "Sc", "Sc", "Sc", "Sc", "Sc", "Sc", "Sc", "Sc", "Sc", "Sc", "Sc", "Sc", "Sc", "Sc", "Sc", "Sc", "Sc", "Sc", "Sc", "Sc", "Sc", "Sc", "Sc", "Sc", "Sc", "Sc", "Sc", "Sc", "Sc", "Sc", "Sc", "Sc", "Sc", "Sc", "Sc", "Sc", "Sc"], "cartesian_positions_angstrom": [[-11.289, -5.054, -16.057], [-2.879, -7.558, -15.953], [-2.287, -0.905, -15.904], [-4.852, 1.124, -15.846], [-5.538, -5.685, -15.994], [-8.467, -7.081, -15.815], [-5.221, -2.152, -15.897], [-5.857, -9.037, -15.904], [-8.152, -3.754, -15.844], [-8.023, -0.384, -15.712], [-2.636, -4.244, -15.556], [-7.636, 3.034, -15.364], [-6.023, -3.898, -14.134], [-10.236, -6.207, -13.96], [-6.588, 0.876, -13.796], [-7.321, -8.72, -13.608], [-2.111, -2.327, -13.55], [-10.162, -0.724, -13.52], [-4.736, -7.584, -13.339], [-0.838, 0.137, -13.225], [-10.188, -3.595, -13.217], [-4.083, -0.089, -13.042], [-7.524, -5.684, -12.843], [-7.285, -1.921, -12.761], [-5.742, 3.12, -12.369], [-4.068, -4.144, -12.322], [-8.668, 1.27, -12.232], [-5.053, -1.835, -11.278], [-5.451, -6.233, -11.245], [-4.129, -9.422, -11.265], [-8.487, -3.732, -11.175], [-6.807, -8.637, -10.892], [-7.475, 4.945, -10.76], [-2.239, -1.683, -10.733], [-10.445, -1.548, -10.553], [-8.962, -6.202, -10.454], [-7.333, -0.516, -10.297], [-6.048, 1.686, -10.1], [-2.287, -4.346, -10.064], [-3.984, 0.284, -9.992], [-4.767, -4.96, -9.308], [-4.113, -9.829, -8.603], [-9.688, -3.063, -8.291], [-8.132, 4.334, -8.212], [-5.843, -3.018, -8.106], [-6.335, -8.476, -8.131], [-2.075, -2.865, -7.987], [-8.226, -6.918, -8.12], [-6.101, 2.887, -7.968], [-7.817, -1.481, -8.064], [-4.012, -1.346, -8.042], [-4.08, -7.049, -8.034], [-4.01, 0.0, -6.015], [-6.015, -4.253, -6.015], [-8.019, -5.671, -6.015], [-6.015, 1.418, -6.015], [-4.01, -11.341, -6.015], [-2.005, -4.253, -6.015], [-4.01, -5.671, -6.015], [-2.005, 1.418, -6.015], [-8.019, 0.0, -6.015], [-10.024, -4.253, -6.015], [-6.015, -8.506, -4.01], [-4.01, -1.418, -4.01], [-6.015, -2.835, -4.01], [-8.019, -7.088, -4.01], [-10.024, -2.835, -4.01], [-8.019, 4.253, -4.01], [-2.005, -2.835, -4.01], [-4.01, -7.088, -4.01], [-6.015, 2.835, -4.01], [-8.019, -1.418, -4.01], [-4.01, -5.671, -2.005], [-2.005, 1.418, -2.005], [-4.01, 0.0, -2.005], [-6.015, -4.253, -2.005], [-8.019, 0.0, -2.005], [-10.024, -4.253, -2.005], [0.0, 0.0, -2.005], [-2.005, -4.253, -2.005], [-8.019, -5.671, -2.005], [-6.015, 1.418, -2.005], [-2.005, -2.835, 0.0], [-4.01, -7.088, 0.0], [-6.015, -8.506, 0.0], [-4.01, -1.418, 0.0], [-6.015, 2.835, 0.0], [-8.019, -1.418, 0.0], [-10.024, -2.835, 0.0], [-8.019, 4.253, 0.0], [-6.015, -2.835, 0.0], [-8.019, -7.088, 0.0], [0.0, 0.0, 2.005], [-2.005, -4.253, 2.005], [-4.01, -5.671, 2.005], [-6.015, -9.924, 2.005], [-8.019, -5.671, 2.005], [-6.015, 1.418, 2.005], [-8.019, 0.0, 2.005], [-10.024, -4.253, 2.005], [-4.01, 0.0, 2.005], [-6.015, -4.253, 2.005], [-10.024, -2.835, 4.01], [-8.019, 4.253, 4.01], [-2.005, -2.835, 4.01], [-4.01, -7.088, 4.01], [-6.015, -2.835, 4.01], [-8.019, -7.088, 4.01], [-6.015, 2.835, 4.01], [-8.019, -1.418, 4.01], [-6.015, -8.506, 4.01], [-4.01, -1.418, 4.01], [-8.019, 0.0, 6.015], [-10.024, -4.253, 6.015], [0.0, 0.0, 6.015], [-2.005, -4.253, 6.015], [-4.01, 0.0, 6.015], [-6.015, -4.253, 6.015], [-8.019, -5.671, 6.015], [-6.015, 1.418, 6.015], [-4.01, -5.671, 6.015], [-2.005, 1.418, 6.015], [-4.049, -1.339, 8.053], [-7.848, 4.315, 8.024], [-4.022, -7.179, 8.036], [-1.906, -2.611, 7.886], [-8.083, -1.16, 8.168], [-8.047, -7.138, 8.093], [-5.957, 2.581, 8.135], [-9.918, -2.821, 8.106], [-6.026, -8.707, 8.145], [-6.178, -2.71, 8.163], [-6.084, -5.449, 8.518], [-4.505, 0.673, 9.559], [-7.596, 0.958, 9.989], [-7.787, 5.253, 10.521], [-2.148, 1.324, 10.258], [-4.244, -6.326, 10.401], [-1.72, -2.91, 10.432], [-10.152, -3.767, 10.481], [-4.451, -3.218, 10.363], [-6.119, 3.266, 11.261], [-7.544, -4.712, 10.853], [-5.874, -0.93, 11.02], [-7.449, -7.634, 10.867], [-2.218, -5.19, 11.519], [-8.588, -1.701, 11.925], [-2.707, -0.747, 11.946], [-4.522, -8.861, 12.149], [-5.422, 1.194, 12.727], [-8.356, 2.58, 12.929], [-5.016, -5.632, 12.837], [-9.825, -4.688, 13.062], [-8.349, 5.484, 13.284], [-3.213, -3.505, 13.221], [-5.429, -1.962, 13.385], [-7.206, -3.95, 13.409], [-9.385, -7.446, 13.618], [-7.526, -0.054, 13.986], [-6.673, -7.842, 13.638], [-10.71, -2.096, 13.848], [-3.751, 0.003, 14.317], [-10.248, 0.271, 15.077], [-2.337, -2.108, 15.466], [-7.945, -5.654, 15.45], [-1.589, 1.019, 15.434], [-8.114, -2.274, 15.396], [-7.032, 4.64, 15.672], [-4.356, 2.468, 15.756], [-5.186, -3.956, 15.685], [-5.026, -7.229, 15.668], [-7.524, 1.686, 15.954], [-10.717, -3.616, 16.052], [-5.436, -0.723, 16.154], [-0.942, -0.924, 18.224], [-3.666, 0.896, 18.395], [-4.058, -2.365, 18.403], [-4.331, -5.647, 18.302], [-4.683, -9.027, 18.335], [-6.258, 2.853, 18.424], [-6.834, -0.385, 18.602], [-7.077, -3.72, 18.223], [-7.252, -7.101, 18.305], [-9.453, 1.526, 18.284], [-9.717, -1.808, 18.312], [-9.91, -5.246, 18.4], [-2.126, -2.465, 20.953], [-4.806, -0.582, 21.01], [-5.145, -3.903, 20.976], [-5.428, -7.212, 20.986], [-1.76, 0.815, 21.001], [-7.481, 1.322, 21.031], [-7.83, -2.028, 21.049], [-8.098, -5.323, 21.0], [-4.407, 2.719, 20.987], [-10.465, -0.107, 20.962], [-10.777, -3.422, 20.98], [-7.098, 4.624, 20.993], [-0.99, -0.957, 23.586], [-3.675, 0.964, 23.637], [-4.008, -2.33, 23.615], [-4.362, -5.598, 23.62], [-4.647, -8.926, 23.673], [-6.308, 2.87, 23.575], [-6.69, -0.494, 23.654], [-7.04, -3.725, 23.702], [-7.353, -7.022, 23.687], [-9.378, 1.434, 23.56], [-9.687, -1.888, 23.755], [-10.037, -5.127, 23.662]]}, "structure_relaxed_in_r2scan": {"lattice_angstrom": [[-8.019, 5.671, 0.0], [-4.01, -11.341, 0.0], [-0.214, -4.88, 42.025]], "species": ["Sc", "Sc", "Sc", "Sc", "Sc", "Sc", "Sc", "Sc", "Sc", "Sc", "Sc", "Sc", "As", "As", "As", "As", "As", "Ga", "Sc", "Sc", "Sc", "Sc", "Sc", "Sc", "Sc", "Sc", "Sc", "As", "As", "As", "As", "Sc", "Ga", "Sc", "Sc", "Ga", "Ga", "As", "As", "Ga", "Ga", "Sc", "Ga", "As", "Ga", "Ga", "Ga", "As", "Ga", "As", "As", "As", "Ga", "As", "Ga", "As", "Ga", "As", "Ga", "As", "Ga", "As", "Ga", "As", "Ga", "As", "Ga", "As", "Ga", "As", "Ga", "As", "Ga", "As", "Ga", "As", "Ga", "As", "Ga", "As", "Ga", "As", "Ga", "As", "Ga", "As", "Ga", "As", "Ga", "As", "Ga", "As", "Ga", "As", "Ga", "As", "Ga", "As", "Ga", "As", "Ga", "As", "Ga", "As", "Ga", "As", "Ga", "As", "Ga", "As", "Ga", "As", "Ga", "As", "Ga", "As", "Ga", "As", "Ga", "As", "Ga", "As", "As", "As", "As", "Ga", "As", "As", "Ga", "Ga", "Ga", "Ga", "Sc", "Ga", "Sc", "Sc", "Ga", "Ga", "As", "As", "Sc", "As", "Ga", "As", "Sc", "Ga", "Sc", "Sc", "Sc", "Sc", "Sc", "Sc", "Sc", "As", "Ga", "Sc", "As", "Ga", "As", "As", "As", "As", "Sc", "Sc", "Sc", "Sc", "Sc", "Sc", "Sc", "Sc", "Sc", "Sc", "Sc", "Sc", "Sc", "Sc", "Sc", "Sc", "Sc", "Sc", "Sc", "Sc", "Sc", "Sc", "Sc", "Sc", "Sc", "Sc", "Sc", "Sc", "Sc", "Sc", "Sc", "Sc", "Sc", "Sc", "Sc", "Sc", "Sc", "Sc", "Sc", "Sc", "Sc", "Sc", "Sc", "Sc", "Sc", "Sc", "Sc", "Sc"], "cartesian_positions_angstrom": [[-11.301, -5.062, -16.043], [-2.874, -7.573, -15.933], [-2.278, -0.92, -15.946], [-4.856, 1.114, -15.849], [-5.574, -5.709, -16.009], [-8.471, -7.105, -15.789], [-5.253, -2.104, -15.92], [-5.867, -9.056, -15.866], [-8.156, -3.788, -15.895], [-8.062, -0.392, -15.689], [-2.674, -4.271, -15.534], [-7.685, 3.026, -15.349], [-6.014, -3.892, -14.151], [-10.241, -6.216, -13.924], [-6.601, 0.849, -13.773], [-7.313, -8.699, -13.572], [-2.087, -2.332, -13.576], [-10.186, -0.73, -13.488], [-4.751, -7.598, -13.308], [-0.829, 0.118, -13.197], [-10.2, -3.584, -13.228], [-4.066, -0.149, -13.09], [-7.519, -5.69, -12.857], [-7.297, -1.935, -12.768], [-5.728, 3.049, -12.41], [-4.082, -4.147, -12.324], [-8.734, 1.278, -12.271], [-5.055, -1.83, -11.281], [-5.464, -6.244, -11.214], [-4.103, -9.404, -11.257], [-8.493, -3.733, -11.157], [-6.832, -8.667, -10.884], [-7.495, 4.96, -10.756], [-2.249, -1.67, -10.743], [-10.439, -1.529, -10.582], [-8.964, -6.197, -10.47], [-7.377, -0.478, -10.323], [-6.043, 1.695, -10.092], [-2.3, -4.343, -10.052], [-4.017, 0.275, -9.958], [-4.776, -4.937, -9.309], [-4.067, -9.817, -8.625], [-9.668, -3.027, -8.266], [-8.121, 4.346, -8.198], [-5.842, -3.017, -8.117], [-6.289, -8.442, -8.124], [-2.068, -2.853, -7.99], [-8.199, -6.908, -8.129], [-6.09, 2.905, -7.972], [-7.808, -1.469, -8.065], [-4.019, -1.362, -8.02], [-4.053, -7.013, -8.036], [-4.01, 0.0, -6.015], [-6.015, -4.253, -6.015], [-8.019, -5.671, -6.015], [-6.015, 1.418, -6.015], [-4.01, -11.341, -6.015], [-2.005, -4.253, -6.015], [-4.01, -5.671, -6.015], [-2.005, 1.418, -6.015], [-8.019, 0.0, -6.015], [-10.024, -4.253, -6.015], [-6.015, -8.506, -4.01], [-4.01, -1.418, -4.01], [-6.015, -2.835, -4.01], [-8.019, -7.088, -4.01], [-10.024, -2.835, -4.01], [-8.019, 4.253, -4.01], [-2.005, -2.835, -4.01], [-4.01, -7.088, -4.01], [-6.015, 2.835, -4.01], [-8.019, -1.418, -4.01], [-4.01, -5.671, -2.005], [-2.005, 1.418, -2.005], [-4.01, 0.0, -2.005], [-6.015, -4.253, -2.005], [-8.019, 0.0, -2.005], [-10.024, -4.253, -2.005], [0.0, 0.0, -2.005], [-2.005, -4.253, -2.005], [-8.019, -5.671, -2.005], [-6.015, 1.418, -2.005], [-2.005, -2.835, 0.0], [-4.01, -7.088, 0.0], [-6.015, -8.506, 0.0], [-4.01, -1.418, 0.0], [-6.015, 2.835, 0.0], [-8.019, -1.418, 0.0], [-10.024, -2.835, 0.0], [-8.019, 4.253, 0.0], [-6.015, -2.835, 0.0], [-8.019, -7.088, 0.0], [0.0, 0.0, 2.005], [-2.005, -4.253, 2.005], [-4.01, -5.671, 2.005], [-6.015, -9.924, 2.005], [-8.019, -5.671, 2.005], [-6.015, 1.418, 2.005], [-8.019, 0.0, 2.005], [-10.024, -4.253, 2.005], [-4.01, 0.0, 2.005], [-6.015, -4.253, 2.005], [-10.024, -2.835, 4.01], [-8.019, 4.253, 4.01], [-2.005, -2.835, 4.01], [-4.01, -7.088, 4.01], [-6.015, -2.835, 4.01], [-8.019, -7.088, 4.01], [-6.015, 2.835, 4.01], [-8.019, -1.418, 4.01], [-6.015, -8.506, 4.01], [-4.01, -1.418, 4.01], [-8.019, 0.0, 6.015], [-10.024, -4.253, 6.015], [0.0, 0.0, 6.015], [-2.005, -4.253, 6.015], [-4.01, 0.0, 6.015], [-6.015, -4.253, 6.015], [-8.019, -5.671, 6.015], [-6.015, 1.418, 6.015], [-4.01, -5.671, 6.015], [-2.005, 1.418, 6.015], [-4.031, -1.352, 8.011], [-7.842, 4.317, 7.995], [-4.037, -7.176, 8.029], [-1.891, -2.606, 7.897], [-8.07, -1.186, 8.146], [-8.038, -7.14, 8.103], [-5.957, 2.578, 8.179], [-9.926, -2.821, 8.124], [-6.039, -8.706, 8.139], [-6.149, -2.716, 8.192], [-6.097, -5.428, 8.603], [-4.476, 0.623, 9.546], [-7.62, 0.933, 9.955], [-7.754, 5.265, 10.537], [-2.143, 1.319, 10.256], [-4.181, -6.297, 10.396], [-1.68, -2.904, 10.448], [-10.057, -3.824, 10.476], [-4.38, -3.211, 10.36], [-6.158, 3.183, 11.248], [-7.486, -4.632, 10.927], [-5.892, -0.924, 11.005], [-7.497, -7.626, 10.92], [-2.2, -5.19, 11.567], [-8.51, -1.673, 11.93], [-2.647, -0.766, 12.009], [-4.538, -8.827, 12.144], [-5.412, 1.153, 12.713], [-8.356, 2.563, 12.969], [-5.169, -5.562, 12.767], [-9.855, -4.587, 13.112], [-8.292, 5.467, 13.27], [-3.254, -3.482, 13.186], [-5.445, -1.947, 13.372], [-7.245, -3.9, 13.475], [-9.445, -7.418, 13.591], [-7.503, -0.01, 14.022], [-6.675, -7.843, 13.628], [-10.697, -2.103, 13.874], [-3.748, 0.02, 14.326], [-10.264, 0.316, 15.035], [-2.377, -2.116, 15.493], [-7.92, -5.726, 15.427], [-1.538, 1.016, 15.39], [-8.13, -2.255, 15.426], [-7.015, 4.653, 15.719], [-4.398, 2.464, 15.789], [-5.195, -3.949, 15.69], [-4.98, -7.227, 15.609], [-7.608, 1.674, 16.046], [-10.689, -3.622, 16.141], [-5.438, -0.728, 16.167], [-0.94, -0.926, 18.236], [-3.684, 0.855, 18.423], [-4.114, -2.379, 18.444], [-4.366, -5.654, 18.334], [-4.712, -9.014, 18.351], [-6.254, 2.848, 18.43], [-6.86, -0.406, 18.633], [-7.113, -3.722, 18.24], [-7.26, -7.111, 18.307], [-9.51, 1.532, 18.331], [-9.752, -1.771, 18.363], [-9.922, -5.255, 18.468], [-2.135, -2.443, 20.928], [-4.831, -0.576, 21.012], [-5.171, -3.89, 20.968], [-5.433, -7.219, 20.981], [-1.759, 0.81, 20.998], [-7.487, 1.329, 21.007], [-7.841, -2.039, 21.058], [-8.094, -5.33, 20.995], [-4.402, 2.724, 20.942], [-10.466, -0.102, 20.968], [-10.792, -3.42, 20.934], [-7.107, 4.623, 20.963], [-0.991, -0.987, 23.522], [-3.697, 0.954, 23.545], [-4.004, -2.325, 23.545], [-4.374, -5.585, 23.512], [-4.67, -8.911, 23.606], [-6.32, 2.863, 23.501], [-6.709, -0.503, 23.606], [-7.043, -3.734, 23.678], [-7.366, -7.028, 23.601], [-9.38, 1.422, 23.456], [-9.699, -1.906, 23.687], [-10.059, -5.134, 23.573]]}}, {"contact_face": "(0001)", "contact_strains_percent": [-1.6, -3.6], "area_angstrom2": 91.0, "formula": "As53Ga45Sc70", "electron_barrier_eV": 0.42, "hole_barrier_eV": 0.8, "interface_energy_J_per_m2": -2.74, "rough_electron_barriers_at_the_semiconductors_upper_and_lower_faces_from_the_field_in_its_middle_eV": [0.17, 0.67], "depth_of_the_deepest_atom_whose_bonding_differs_from_the_bulks_angstrom": 4.1, "k_mesh": [6, 2, 1], "largest_force_eV_per_angstrom": 0.058, "relaxation_settled": true, "thickest_mixed_layer_angstrom": 4.2, "contact_atoms": 70, "contact_atoms_over_3.6_angstrom_from_the_semiconductors": 30, "structure_from_the_learned_potential": {"lattice_angstrom": [[0.0, 5.671, 0.0], [-16.039, 0.0, 0.0], [-5.796, 0.71, 41.723]], "species": ["Sc", "Sc", "Sc", "Sc", "Sc", "Sc", "Sc", "Sc", "Sc", "Sc", "As", "As", "As", "As", "As", "As", "Sc", "Sc", "Sc", "Sc", "Sc", "Sc", "Ga", "Sc", "Sc", "As", "Sc", "Ga", "As", "As", "Ga", "Ga", "Ga", "Ga", "Ga", "Ga", "As", "As", "As", "As", "Ga", "As", "Ga", "As", "Ga", "As", "Ga", "As", "Ga", "As", "Ga", "As", "Ga", "As", "Ga", "As", "Ga", "As", "Ga", "As", "Ga", "As", "Ga", "As", "Ga", "As", "Ga", "As", "Ga", "As", "Ga", "As", "Ga", "As", "Ga", "As", "Ga", "As", "Ga", "As", "Ga", "As", "Ga", "As", "Ga", "As", "Ga", "As", "Ga", "As", "Ga", "As", "Ga", "As", "Ga", "As", "As", "As", "Ga", "As", "As", "Ga", "Ga", "Ga", "Sc", "Ga", "As", "Sc", "Ga", "Ga", "As", "As", "Sc", "Ga", "Sc", "Sc", "As", "Sc", "Sc", "Sc", "Sc", "Sc", "Sc", "Ga", "As", "As", "As", "As", "Sc", "Sc", "Sc", "Sc", "Sc", "Sc", "Sc", "Sc", "Sc", "Sc", "Sc", "Sc", "Sc", "Sc", "Sc", "Sc", "Sc", "Sc", "Sc", "Sc", "Sc", "Sc", "Sc", "Sc", "Sc", "Sc", "Sc", "Sc", "Sc", "Sc", "Sc", "Sc", "Sc", "Sc", "Sc", "Sc", "Sc", "Sc", "Sc", "Sc"], "cartesian_positions_angstrom": [[-5.944, 1.463, -15.836], [-14.069, 4.348, -15.614], [-10.718, 4.414, -15.634], [-12.32, 1.563, -15.546], [-2.619, 1.442, -15.538], [-4.32, 4.32, -15.551], [-15.415, 1.51, -15.494], [-1.272, 4.303, -15.484], [-7.453, 4.346, -15.481], [-9.224, 1.52, -15.387], [-5.808, 2.988, -13.695], [-13.643, 5.923, -13.502], [-10.916, 2.865, -13.512], [-2.981, 5.518, -13.316], [-0.253, 2.929, -13.289], [-8.392, 5.647, -13.191], [-5.701, 5.848, -12.846], [-13.518, 2.982, -12.666], [-0.27, 5.722, -12.773], [-3.193, 2.724, -12.566], [-10.985, 0.297, -12.583], [-8.361, 2.777, -12.369], [-5.817, 3.613, -11.182], [-0.084, 3.139, -10.539], [-3.406, 5.138, -10.508], [-9.928, 1.55, -10.252], [-7.896, 5.562, -10.384], [-5.468, 1.406, -10.244], [-13.969, 1.597, -10.156], [-2.201, 1.746, -10.07], [-12.114, 5.36, -10.202], [-16.086, 5.841, -10.06], [-6.001, 2.714, -8.091], [-9.975, 2.805, -8.084], [-13.957, 2.854, -8.012], [-2.147, 2.951, -7.899], [-0.005, 4.307, -8.03], [-7.968, 4.236, -8.071], [-4.11, 4.356, -8.055], [-11.986, 4.277, -8.008], [-12.029, 0.0, -6.015], [-14.034, 1.418, -6.015], [-8.019, 0.0, -6.015], [-10.024, 1.418, -6.015], [-4.01, 0.0, -6.015], [-6.015, 1.418, -6.015], [0.0, 0.0, -6.015], [-2.005, 1.418, -6.015], [-10.024, 2.835, -4.01], [-12.029, 4.253, -4.01], [-6.015, 2.835, -4.01], [-8.019, 4.253, -4.01], [-2.005, 2.835, -4.01], [-4.01, 4.253, -4.01], [-14.034, 2.835, -4.01], [0.0, 4.253, -4.01], [-8.019, 0.0, -2.005], [-10.024, 1.418, -2.005], [-4.01, 0.0, -2.005], [-6.015, 1.418, -2.005], [0.0, 0.0, -2.005], [-2.005, 1.418, -2.005], [-12.029, 0.0, -2.005], [-14.034, 1.418, -2.005], [-6.015, 2.835, 0.0], [-8.019, 4.253, 0.0], [-2.005, 2.835, 0.0], [-4.01, 4.253, 0.0], [-14.034, 2.835, 0.0], [0.0, 4.253, 0.0], [-10.024, 2.835, 0.0], [-12.029, 4.253, 0.0], [-4.01, 0.0, 2.005], [-6.015, 1.418, 2.005], [0.0, 0.0, 2.005], [-2.005, 1.418, 2.005], [-12.029, 0.0, 2.005], [-14.034, 1.418, 2.005], [-8.019, 0.0, 2.005], [-10.024, 1.418, 2.005], [-2.005, 2.835, 4.01], [-4.01, 4.253, 4.01], [-14.034, 2.835, 4.01], [0.0, 4.253, 4.01], [-10.024, 2.835, 4.01], [-12.029, 4.253, 4.01], [-6.015, 2.835, 4.01], [-8.019, 4.253, 4.01], [0.0, 0.0, 6.015], [-2.005, 1.418, 6.015], [-12.029, 0.0, 6.015], [-14.034, 1.418, 6.015], [-8.019, 0.0, 6.015], [-10.024, 1.418, 6.015], [-4.01, 0.0, 6.015], [-6.015, 1.418, 6.015], [-12.078, 4.254, 7.936], [-7.96, 4.143, 7.942], [-14.042, 2.835, 7.925], [-0.004, 4.241, 8.075], [-3.889, 4.454, 8.122], [-2.072, 2.842, 8.002], [-10.1, 2.719, 8.093], [-5.868, 2.733, 8.116], [-13.954, 5.449, 9.45], [-8.05, 5.747, 9.816], [-10.432, 0.663, 10.194], [-8.447, 2.854, 10.362], [-6.01, 1.339, 10.263], [-2.635, 5.367, 10.396], [-13.858, 2.327, 10.379], [-2.401, 2.11, 10.352], [-11.428, 3.794, 10.572], [-0.201, 4.456, 10.687], [-4.762, 3.633, 10.649], [-0.086, 1.321, 11.718], [-6.803, 4.836, 11.983], [-12.226, 0.926, 12.126], [-4.359, 0.653, 12.478], [-9.267, 5.42, 12.61], [-2.005, 3.742, 12.585], [-14.342, 3.944, 12.611], [-6.95, 2.16, 12.972], [-9.754, 2.553, 13.026], [-11.723, 4.188, 13.355], [-4.496, 3.448, 13.552], [-1.949, 0.623, 13.592], [-14.314, 0.926, 13.7], [-6.785, 4.965, 14.958], [-11.805, 2.172, 15.307], [-0.306, 5.181, 15.346], [-3.562, 5.073, 15.505], [-10.09, 4.924, 15.555], [-2.209, 2.332, 15.606], [-13.234, 5.045, 15.597], [-8.543, 2.056, 15.576], [-5.372, 2.106, 15.677], [-15.039, 2.423, 15.684], [-6.939, 3.177, 18.141], [-5.302, 0.29, 18.14], [-10.143, 3.133, 18.12], [-8.463, 0.289, 18.13], [-13.307, 3.179, 18.158], [-11.68, 0.356, 18.125], [-0.531, 3.254, 18.2], [-14.931, 0.362, 18.193], [-3.725, 3.166, 18.23], [-2.078, 0.382, 18.194], [-6.903, 5.033, 20.827], [-5.317, 2.206, 20.837], [-10.103, 5.042, 20.806], [-8.51, 2.202, 20.816], [-13.317, 5.065, 20.825], [-11.717, 2.219, 20.84], [-0.492, 5.088, 20.87], [-14.928, 2.245, 20.839], [-3.708, 5.07, 20.855], [-2.101, 2.245, 20.864], [-6.886, 3.177, 23.549], [-5.341, 0.347, 23.543], [-10.081, 3.159, 23.477], [-8.525, 0.339, 23.506], [-13.356, 3.196, 23.508], [-11.712, 0.29, 23.463], [-0.49, 3.2, 23.514], [-14.9, 0.389, 23.555], [-3.706, 3.179, 23.522], [-2.12, 0.358, 23.525]]}, "structure_relaxed_in_r2scan": {"lattice_angstrom": [[0.0, 5.671, 0.0], [-16.039, 0.0, 0.0], [-5.878, 0.616, 41.59]], "species": ["Sc", "Sc", "Sc", "Sc", "Sc", "Sc", "Sc", "Sc", "Sc", "Sc", "As", "As", "As", "As", "As", "As", "Sc", "Sc", "Sc", "Sc", "Sc", "Sc", "Ga", "Sc", "Sc", "As", "Sc", "Ga", "As", "As", "Ga", "Ga", "Ga", "Ga", "Ga", "Ga", "As", "As", "As", "As", "Ga", "As", "Ga", "As", "Ga", "As", "Ga", "As", "Ga", "As", "Ga", "As", "Ga", "As", "Ga", "As", "Ga", "As", "Ga", "As", "Ga", "As", "Ga", "As", "Ga", "As", "Ga", "As", "Ga", "As", "Ga", "As", "Ga", "As", "Ga", "As", "Ga", "As", "Ga", "As", "Ga", "As", "Ga", "As", "Ga", "As", "Ga", "As", "Ga", "As", "Ga", "As", "Ga", "As", "Ga", "As", "As", "As", "Ga", "As", "As", "Ga", "Ga", "Ga", "Sc", "Ga", "As", "Sc", "Ga", "Ga", "As", "As", "Sc", "Ga", "Sc", "Sc", "As", "Sc", "Sc", "Sc", "Sc", "Sc", "Sc", "Ga", "As", "As", "As", "As", "Sc", "Sc", "Sc", "Sc", "Sc", "Sc", "Sc", "Sc", "Sc", "Sc", "Sc", "Sc", "Sc", "Sc", "Sc", "Sc", "Sc", "Sc", "Sc", "Sc", "Sc", "Sc", "Sc", "Sc", "Sc", "Sc", "Sc", "Sc", "Sc", "Sc", "Sc", "Sc", "Sc", "Sc", "Sc", "Sc", "Sc", "Sc", "Sc", "Sc"], "cartesian_positions_angstrom": [[-5.812, 1.484, -15.889], [-13.974, 4.381, -15.589], [-10.532, 4.429, -15.534], [-12.27, 1.578, -15.517], [-2.494, 1.436, -15.463], [-4.26, 4.327, -15.529], [-15.357, 1.548, -15.462], [-1.21, 4.304, -15.494], [-7.364, 4.352, -15.534], [-9.145, 1.514, -15.365], [-5.821, 2.993, -13.694], [-13.677, 5.964, -13.467], [-10.906, 2.836, -13.484], [-3.0, 5.525, -13.292], [-0.26, 2.978, -13.266], [-8.472, 5.54, -13.241], [-5.758, 5.88, -12.861], [-13.508, 3.026, -12.62], [-0.277, 5.789, -12.741], [-3.272, 2.714, -12.515], [-11.027, 0.314, -12.55], [-8.318, 2.728, -12.371], [-5.81, 3.708, -11.212], [-0.073, 3.193, -10.533], [-3.545, 5.269, -10.495], [-9.986, 1.502, -10.243], [-7.92, 5.52, -10.377], [-5.664, 1.456, -10.383], [-14.007, 1.601, -10.155], [-2.167, 1.783, -10.078], [-12.185, 5.328, -10.2], [-16.132, 5.858, -10.027], [-6.009, 2.653, -8.156], [-9.967, 2.783, -8.099], [-13.983, 2.852, -8.006], [-2.146, 2.953, -7.895], [-0.02, 4.305, -8.012], [-7.967, 4.212, -8.035], [-4.124, 4.318, -8.035], [-11.994, 4.254, -7.998], [-12.029, 0.0, -6.015], [-14.034, 1.418, -6.015], [-8.019, 0.0, -6.015], [-10.024, 1.418, -6.015], [-4.01, 0.0, -6.015], [-6.015, 1.418, -6.015], [0.0, 0.0, -6.015], [-2.005, 1.418, -6.015], [-10.024, 2.835, -4.01], [-12.029, 4.253, -4.01], [-6.015, 2.835, -4.01], [-8.019, 4.253, -4.01], [-2.005, 2.835, -4.01], [-4.01, 4.253, -4.01], [-14.034, 2.835, -4.01], [0.0, 4.253, -4.01], [-8.019, 0.0, -2.005], [-10.024, 1.418, -2.005], [-4.01, 0.0, -2.005], [-6.015, 1.418, -2.005], [0.0, 0.0, -2.005], [-2.005, 1.418, -2.005], [-12.029, 0.0, -2.005], [-14.034, 1.418, -2.005], [-6.015, 2.835, 0.0], [-8.019, 4.253, 0.0], [-2.005, 2.835, 0.0], [-4.01, 4.253, 0.0], [-14.034, 2.835, 0.0], [0.0, 4.253, 0.0], [-10.024, 2.835, 0.0], [-12.029, 4.253, 0.0], [-4.01, 0.0, 2.005], [-6.015, 1.418, 2.005], [0.0, 0.0, 2.005], [-2.005, 1.418, 2.005], [-12.029, 0.0, 2.005], [-14.034, 1.418, 2.005], [-8.019, 0.0, 2.005], [-10.024, 1.418, 2.005], [-2.005, 2.835, 4.01], [-4.01, 4.253, 4.01], [-14.034, 2.835, 4.01], [0.0, 4.253, 4.01], [-10.024, 2.835, 4.01], [-12.029, 4.253, 4.01], [-6.015, 2.835, 4.01], [-8.019, 4.253, 4.01], [0.0, 0.0, 6.015], [-2.005, 1.418, 6.015], [-12.029, 0.0, 6.015], [-14.034, 1.418, 6.015], [-8.019, 0.0, 6.015], [-10.024, 1.418, 6.015], [-4.01, 0.0, 6.015], [-6.015, 1.418, 6.015], [-12.071, 4.26, 7.933], [-7.93, 4.148, 7.935], [-14.04, 2.85, 7.913], [-0.007, 4.25, 8.05], [-3.886, 4.464, 8.125], [-2.076, 2.856, 7.997], [-10.083, 2.757, 8.1], [-5.864, 2.741, 8.111], [-13.946, 5.372, 9.499], [-8.016, 5.682, 9.844], [-10.379, 0.552, 10.304], [-8.5, 2.772, 10.361], [-6.018, 1.328, 10.263], [-2.621, 5.335, 10.416], [-13.868, 2.261, 10.373], [-2.383, 2.115, 10.359], [-11.445, 3.716, 10.6], [-0.196, 4.331, 10.722], [-4.782, 3.6, 10.644], [-0.101, 1.245, 11.73], [-6.804, 4.752, 11.962], [-12.255, 0.832, 12.166], [-4.357, 0.663, 12.494], [-9.26, 5.288, 12.678], [-2.038, 3.683, 12.597], [-14.316, 3.86, 12.643], [-6.968, 2.135, 13.006], [-9.775, 2.47, 13.024], [-11.727, 4.119, 13.382], [-4.5, 3.406, 13.585], [-1.967, 0.563, 13.576], [-14.362, 0.871, 13.719], [-6.79, 4.909, 14.948], [-11.853, 2.139, 15.304], [-0.301, 5.118, 15.312], [-3.541, 5.022, 15.538], [-10.103, 4.857, 15.619], [-2.223, 2.282, 15.598], [-13.268, 4.993, 15.624], [-8.577, 1.99, 15.564], [-5.387, 2.042, 15.712], [-15.049, 2.382, 15.74], [-6.974, 3.224, 18.116], [-5.294, 0.296, 18.194], [-10.159, 3.11, 18.124], [-8.438, 0.305, 18.153], [-13.314, 3.176, 18.196], [-11.692, 0.379, 18.134], [-0.558, 3.323, 18.235], [-14.945, 0.363, 18.212], [-3.744, 3.186, 18.254], [-2.076, 0.447, 18.217], [-6.902, 5.004, 20.851], [-5.331, 2.177, 20.769], [-10.095, 5.009, 20.683], [-8.512, 2.168, 20.745], [-13.319, 5.04, 20.744], [-11.716, 2.185, 20.839], [-0.486, 5.062, 20.881], [-14.937, 2.211, 20.746], [-3.693, 5.047, 20.824], [-2.105, 2.209, 20.846], [-6.881, 3.212, 23.451], [-5.342, 0.385, 23.432], [-10.058, 3.197, 23.351], [-8.553, 0.404, 23.393], [-13.363, 3.215, 23.371], [-11.695, 0.244, 23.296], [-0.493, 3.226, 23.421], [-14.876, 0.452, 23.429], [-3.705, 3.195, 23.401], [-2.101, 0.372, 23.442]]}}, {"contact_face": "(10-11)", "contact_strains_percent": [-1.6, -2.5], "area_angstrom2": 113.7, "formula": "As69Ga65Sc71", "electron_barrier_eV": 0.19, "hole_barrier_eV": 1.03, "interface_energy_J_per_m2": -2.64, "rough_electron_barriers_at_the_semiconductors_upper_and_lower_faces_from_the_field_in_its_middle_eV": [0.03, 0.35], "depth_of_the_deepest_atom_whose_bonding_differs_from_the_bulks_angstrom": 6.0, "k_mesh": [4, 2, 1], "largest_force_eV_per_angstrom": 0.097, "relaxation_settled": true, "thickest_mixed_layer_angstrom": 6.0, "contact_atoms": 71, "contact_atoms_over_3.6_angstrom_from_the_semiconductors": 19, "structure_from_the_learned_potential": {"lattice_angstrom": [[-8.019, 5.671, 0.0], [-4.01, -11.341, 0.0], [2.192, 2.784, 40.281]], "species": ["As", "Sc", "Sc", "Sc", "Sc", "Sc", "Sc", "Sc", "Sc", "Sc", "Sc", "Sc", "As", "As", "Ga", "Ga", "As", "As", "Ga", "Sc", "Sc", "Ga", "Sc", "Sc", "Sc", "Sc", "As", "Ga", "As", "Sc", "Sc", "Ga", "As", "Ga", "Ga", "Sc", "Ga", "Sc", "As", "As", "Sc", "As", "As", "As", "As", "As", "As", "Ga", "Ga", "Ga", "Ga", "Ga", "Ga", "Ga", "Ga", "Ga", "Ga", "As", "As", "As", "As", "As", "Ga", "As", "Ga", "As", "Ga", "As", "Ga", "As", "Ga", "As", "Ga", "As", "Ga", "As", "Ga", "As", "Ga", "As", "Ga", "As", "Ga", "As", "Ga", "As", "Ga", "As", "Ga", "As", "Ga", "As", "Ga", "As", "Ga", "As", "Ga", "As", "Ga", "As", "Ga", "As", "Ga", "As", "Ga", "As", "Ga", "As", "Ga", "As", "Ga", "As", "Ga", "As", "Ga", "As", "Ga", "As", "Ga", "As", "Ga", "As", "Ga", "As", "Ga", "As", "Ga", "As", "Ga", "As", "Ga", "As", "As", "As", "Ga", "As", "Ga", "As", "As", "Ga", "Ga", "Ga", "Sc", "Sc", "Sc", "As", "Ga", "Ga", "As", "Sc", "Ga", "Ga", "Sc", "Sc", "Sc", "Ga", "Sc", "Sc", "Sc", "As", "Sc", "Sc", "Sc", "Ga", "As", "As", "As", "As", "As", "Sc", "Sc", "Sc", "Sc", "Sc", "Sc", "Sc", "Sc", "Sc", "Sc", "Sc", "Sc", "Sc", "Sc", "Sc", "Sc", "Sc", "Sc", "Sc", "Sc", "Sc", "Sc", "Sc", "Sc", "Sc", "Sc", "Sc", "Sc", "Sc", "Sc", "Sc", "Sc", "Sc", "Sc", "Sc", "Sc"], "cartesian_positions_angstrom": [[-2.956, -4.096, -18.057], [-10.31, -5.62, -17.958], [-4.951, -9.419, -17.787], [-7.51, -7.538, -17.953], [-5.368, -2.052, -17.746], [-8.344, 0.153, -17.545], [-3.234, -6.965, -17.592], [-3.6, 0.647, -17.517], [-6.312, 2.666, -17.42], [-5.758, -5.216, -17.351], [-8.349, -3.17, -17.241], [-1.304, -2.037, -16.714], [-5.883, 0.247, -16.281], [-5.262, -7.431, -15.691], [-1.713, 0.523, -15.455], [-8.633, -5.553, -15.723], [-9.508, -1.329, -15.574], [-5.805, -3.363, -15.438], [-6.795, 4.489, -15.409], [-10.963, -3.657, -15.226], [-3.368, -5.038, -15.122], [-7.494, 1.877, -14.887], [-3.981, -1.309, -14.926], [-4.048, 3.088, -14.921], [-7.16, -1.184, -14.342], [-6.435, -5.546, -13.945], [-2.159, -2.988, -13.959], [-0.058, 0.173, -13.641], [-3.466, 0.944, -13.508], [-9.525, -5.396, -12.728], [-5.456, -8.731, -12.727], [-10.211, -2.494, -12.684], [-4.119, -6.33, -12.518], [-5.638, 2.501, -12.548], [-5.032, -0.923, -12.424], [-8.354, 1.557, -12.273], [-7.122, -3.506, -12.194], [-4.071, -3.638, -12.1], [-7.659, -7.217, -12.1], [-8.228, -1.245, -11.903], [-2.148, -0.868, -12.047], [-7.583, 4.201, -11.856], [-1.959, 1.364, -10.237], [-9.999, -4.21, -10.208], [-2.059, -4.053, -10.101], [-6.021, 1.505, -10.101], [-5.974, -4.14, -9.981], [-3.993, -5.688, -10.056], [-4.149, -0.117, -10.124], [-7.936, -5.693, -10.039], [-7.936, 5.667, -9.862], [-8.043, 0.049, -9.829], [-6.023, -8.618, -8.107], [-10.014, -2.901, -8.09], [-5.998, 2.846, -8.009], [-2.028, -2.798, -7.978], [-5.989, -2.791, -7.957], [-4.011, -7.149, -8.101], [-7.986, -7.119, -8.044], [-4.018, -1.372, -8.024], [-8.042, -1.443, -7.96], [-8.004, 4.215, -7.944], [-4.01, 0.0, -6.015], [-6.015, -4.253, -6.015], [-8.019, -5.671, -6.015], [-6.015, 1.418, -6.015], [-4.01, -11.341, -6.015], [-2.005, -4.253, -6.015], [-4.01, -5.671, -6.015], [-2.005, 1.418, -6.015], [-8.019, 0.0, -6.015], [-10.024, -4.253, -6.015], [-6.015, -8.506, -4.01], [-4.01, -1.418, -4.01], [-6.015, -2.835, -4.01], [-8.019, -7.088, -4.01], [-10.024, -2.835, -4.01], [-8.019, 4.253, -4.01], [-2.005, -2.835, -4.01], [-4.01, -7.088, -4.01], [-6.015, 2.835, -4.01], [-8.019, -1.418, -4.01], [-4.01, -5.671, -2.005], [-2.005, 1.418, -2.005], [-4.01, 0.0, -2.005], [-6.015, -4.253, -2.005], [-8.019, 0.0, -2.005], [-10.024, -4.253, -2.005], [0.0, 0.0, -2.005], [-2.005, -4.253, -2.005], [-8.019, -5.671, -2.005], [-6.015, 1.418, -2.005], [-2.005, -2.835, 0.0], [-4.01, -7.088, 0.0], [-6.015, -8.506, 0.0], [-4.01, -1.418, 0.0], [-6.015, 2.835, 0.0], [-8.019, -1.418, 0.0], [-10.024, -2.835, 0.0], [-8.019, 4.253, 0.0], [-6.015, -2.835, 0.0], [-8.019, -7.088, 0.0], [0.0, 0.0, 2.005], [-2.005, -4.253, 2.005], [-4.01, -5.671, 2.005], [-6.015, -9.924, 2.005], [-8.019, -5.671, 2.005], [-6.015, 1.418, 2.005], [-8.019, 0.0, 2.005], [-10.024, -4.253, 2.005], [-4.01, 0.0, 2.005], [-6.015, -4.253, 2.005], [-10.024, -2.835, 4.01], [-8.019, 4.253, 4.01], [-2.005, -2.835, 4.01], [-4.01, -7.088, 4.01], [-6.015, -2.835, 4.01], [-8.019, -7.088, 4.01], [-6.015, 2.835, 4.01], [-8.019, -1.418, 4.01], [-6.015, -8.506, 4.01], [-4.01, -1.418, 4.01], [-8.019, 0.0, 6.015], [-10.024, -4.253, 6.015], [0.0, 0.0, 6.015], [-2.005, -4.253, 6.015], [-4.01, 0.0, 6.015], [-6.015, -4.253, 6.015], [-8.019, -5.671, 6.015], [-6.015, 1.418, 6.015], [-4.01, -5.671, 6.015], [-2.005, 1.418, 6.015], [-7.97, 4.043, 7.905], [-4.097, -1.191, 8.128], [-5.79, 2.848, 7.898], [-8.118, -1.174, 8.131], [-6.158, -8.359, 7.968], [-3.988, -7.16, 8.074], [-8.008, -6.785, 8.154], [-9.919, -2.903, 8.136], [-2.787, -3.229, 8.288], [-6.078, -2.63, 8.259], [-0.296, 0.968, 8.663], [-5.615, -5.21, 8.887], [-8.434, 1.35, 9.338], [-5.689, 1.649, 10.04], [-1.258, -1.624, 10.034], [-10.181, -4.238, 10.269], [-6.039, -9.19, 10.315], [-6.481, 4.299, 10.282], [-3.298, -4.613, 10.481], [-7.916, -5.567, 10.492], [-7.996, -2.512, 10.563], [-3.724, -0.222, 10.678], [-3.663, -7.613, 11.021], [-9.14, -0.043, 11.545], [-7.95, -8.179, 11.812], [-0.677, 0.417, 11.891], [-5.666, -4.73, 12.299], [-3.991, -2.541, 12.315], [-6.676, 1.313, 12.457], [-1.388, -2.957, 12.394], [-9.367, -5.004, 12.782], [-3.024, -5.805, 13.058], [-6.926, 4.044, 13.002], [-4.07, 0.797, 13.23], [-7.821, -2.895, 13.282], [-3.814, -8.953, 13.444], [-6.96, -6.642, 13.759], [-5.726, -1.584, 14.13], [-8.652, -0.146, 14.504], [-6.311, -9.187, 14.766], [-3.487, -3.834, 14.865], [-5.123, 4.089, 15.119], [-7.704, 5.909, 15.015], [-2.681, -0.887, 15.077], [-4.551, -6.672, 15.084], [-9.854, -2.872, 15.249], [-7.101, -4.478, 15.367], [-8.027, 2.804, 15.32], [-5.326, 1.028, 15.561], [-4.898, -1.435, 17.365], [-6.922, -7.098, 17.382], [-2.196, -3.151, 17.524], [-4.231, -8.95, 17.471], [-7.586, 0.54, 17.514], [-9.581, -5.132, 17.457], [-3.111, 1.119, 17.86], [-5.094, -4.527, 17.735], [-0.462, -0.72, 17.791], [-2.438, -6.316, 17.54], [-5.829, 3.073, 17.949], [-7.854, -2.546, 17.829], [-2.773, -1.282, 20.019], [-4.844, -6.91, 19.881], [-8.158, 2.608, 19.964], [-10.219, -3.07, 19.982], [-5.484, 0.678, 20.07], [-7.448, -4.984, 19.883], [-4.97, -10.116, 20.467], [-3.064, -4.438, 20.164], [-10.393, -6.202, 20.493], [-8.393, -0.52, 20.323], [-7.705, -8.161, 20.474], [-5.67, -2.426, 20.303]]}, "structure_relaxed_in_r2scan": {"lattice_angstrom": [[-8.019, 5.671, 0.0], [-4.01, -11.341, 0.0], [2.245, 2.832, 40.285]], "species": ["As", "Sc", "Sc", "Sc", "Sc", "Sc", "Sc", "Sc", "Sc", "Sc", "Sc", "Sc", "As", "As", "Ga", "Ga", "As", "As", "Ga", "Sc", "Sc", "Ga", "Sc", "Sc", "Sc", "Sc", "As", "Ga", "As", "Sc", "Sc", "Ga", "As", "Ga", "Ga", "Sc", "Ga", "Sc", "As", "As", "Sc", "As", "As", "As", "As", "As", "As", "Ga", "Ga", "Ga", "Ga", "Ga", "Ga", "Ga", "Ga", "Ga", "Ga", "As", "As", "As", "As", "As", "Ga", "As", "Ga", "As", "Ga", "As", "Ga", "As", "Ga", "As", "Ga", "As", "Ga", "As", "Ga", "As", "Ga", "As", "Ga", "As", "Ga", "As", "Ga", "As", "Ga", "As", "Ga", "As", "Ga", "As", "Ga", "As", "Ga", "As", "Ga", "As", "Ga", "As", "Ga", "As", "Ga", "As", "Ga", "As", "Ga", "As", "Ga", "As", "Ga", "As", "Ga", "As", "Ga", "As", "Ga", "As", "Ga", "As", "Ga", "As", "Ga", "As", "Ga", "As", "Ga", "As", "Ga", "As", "Ga", "As", "As", "As", "Ga", "As", "Ga", "As", "As", "Ga", "Ga", "Ga", "Sc", "Sc", "Sc", "As", "Ga", "Ga", "As", "Sc", "Ga", "Ga", "Sc", "Sc", "Sc", "Ga", "Sc", "Sc", "Sc", "As", "Sc", "Sc", "Sc", "Ga", "As", "As", "As", "As", "As", "Sc", "Sc", "Sc", "Sc", "Sc", "Sc", "Sc", "Sc", "Sc", "Sc", "Sc", "Sc", "Sc", "Sc", "Sc", "Sc", "Sc", "Sc", "Sc", "Sc", "Sc", "Sc", "Sc", "Sc", "Sc", "Sc", "Sc", "Sc", "Sc", "Sc", "Sc", "Sc", "Sc", "Sc", "Sc", "Sc"], "cartesian_positions_angstrom": [[-2.975, -4.12, -18.038], [-10.348, -5.615, -17.944], [-4.975, -9.413, -17.773], [-7.516, -7.537, -17.973], [-5.351, -2.054, -17.722], [-8.352, 0.174, -17.506], [-3.21, -6.976, -17.582], [-3.571, 0.625, -17.517], [-6.305, 2.689, -17.411], [-5.726, -5.218, -17.35], [-8.341, -3.172, -17.232], [-1.296, -2.003, -16.715], [-5.852, 0.242, -16.28], [-5.248, -7.446, -15.678], [-1.723, 0.519, -15.4], [-8.62, -5.561, -15.716], [-9.51, -1.337, -15.533], [-5.797, -3.369, -15.427], [-6.782, 4.489, -15.363], [-10.936, -3.669, -15.23], [-3.378, -5.024, -15.14], [-7.572, 1.849, -14.962], [-3.968, -1.319, -14.88], [-3.998, 3.081, -14.949], [-7.141, -1.192, -14.338], [-6.425, -5.545, -13.925], [-2.122, -3.006, -13.978], [-0.055, 0.196, -13.604], [-3.464, 0.968, -13.496], [-9.48, -5.378, -12.776], [-5.471, -8.716, -12.708], [-10.184, -2.453, -12.717], [-4.088, -6.334, -12.507], [-5.673, 2.502, -12.606], [-5.049, -0.951, -12.384], [-8.29, 1.577, -12.3], [-7.007, -3.452, -12.224], [-4.023, -3.657, -12.137], [-7.674, -7.224, -12.063], [-8.197, -1.235, -11.886], [-2.16, -0.876, -12.083], [-7.576, 4.237, -11.834], [-1.966, 1.377, -10.216], [-9.991, -4.213, -10.186], [-2.057, -4.055, -10.105], [-6.05, 1.536, -10.085], [-6.03, -4.19, -9.971], [-4.013, -5.659, -10.04], [-4.167, -0.041, -10.127], [-7.983, -5.735, -10.017], [-7.937, 5.688, -9.866], [-8.042, 0.067, -9.814], [-6.024, -8.612, -8.114], [-10.012, -2.893, -8.099], [-6.027, 2.838, -8.017], [-2.04, -2.794, -8.0], [-5.986, -2.796, -7.984], [-4.015, -7.138, -8.084], [-8.004, -7.135, -8.009], [-4.021, -1.359, -8.033], [-8.039, -1.443, -7.95], [-8.023, 4.228, -7.938], [-4.01, 0.0, -6.015], [-6.015, -4.253, -6.015], [-8.019, -5.671, -6.015], [-6.015, 1.418, -6.015], [-4.01, -11.341, -6.015], [-2.005, -4.253, -6.015], [-4.01, -5.671, -6.015], [-2.005, 1.418, -6.015], [-8.019, 0.0, -6.015], [-10.024, -4.253, -6.015], [-6.015, -8.506, -4.01], [-4.01, -1.418, -4.01], [-6.015, -2.835, -4.01], [-8.019, -7.088, -4.01], [-10.024, -2.835, -4.01], [-8.019, 4.253, -4.01], [-2.005, -2.835, -4.01], [-4.01, -7.088, -4.01], [-6.015, 2.835, -4.01], [-8.019, -1.418, -4.01], [-4.01, -5.671, -2.005], [-2.005, 1.418, -2.005], [-4.01, 0.0, -2.005], [-6.015, -4.253, -2.005], [-8.019, 0.0, -2.005], [-10.024, -4.253, -2.005], [0.0, 0.0, -2.005], [-2.005, -4.253, -2.005], [-8.019, -5.671, -2.005], [-6.015, 1.418, -2.005], [-2.005, -2.835, 0.0], [-4.01, -7.088, 0.0], [-6.015, -8.506, 0.0], [-4.01, -1.418, 0.0], [-6.015, 2.835, 0.0], [-8.019, -1.418, 0.0], [-10.024, -2.835, 0.0], [-8.019, 4.253, 0.0], [-6.015, -2.835, 0.0], [-8.019, -7.088, 0.0], [0.0, 0.0, 2.005], [-2.005, -4.253, 2.005], [-4.01, -5.671, 2.005], [-6.015, -9.924, 2.005], [-8.019, -5.671, 2.005], [-6.015, 1.418, 2.005], [-8.019, 0.0, 2.005], [-10.024, -4.253, 2.005], [-4.01, 0.0, 2.005], [-6.015, -4.253, 2.005], [-10.024, -2.835, 4.01], [-8.019, 4.253, 4.01], [-2.005, -2.835, 4.01], [-4.01, -7.088, 4.01], [-6.015, -2.835, 4.01], [-8.019, -7.088, 4.01], [-6.015, 2.835, 4.01], [-8.019, -1.418, 4.01], [-6.015, -8.506, 4.01], [-4.01, -1.418, 4.01], [-8.019, 0.0, 6.015], [-10.024, -4.253, 6.015], [0.0, 0.0, 6.015], [-2.005, -4.253, 6.015], [-4.01, 0.0, 6.015], [-6.015, -4.253, 6.015], [-8.019, -5.671, 6.015], [-6.015, 1.418, 6.015], [-4.01, -5.671, 6.015], [-2.005, 1.418, 6.015], [-7.99, 3.979, 7.868], [-4.139, -1.212, 8.112], [-5.796, 2.826, 7.913], [-8.152, -1.19, 8.111], [-6.14, -8.353, 7.98], [-3.979, -7.147, 8.057], [-8.008, -6.81, 8.161], [-9.954, -2.926, 8.136], [-2.804, -3.242, 8.352], [-6.12, -2.601, 8.251], [-0.338, 0.874, 8.709], [-5.622, -5.19, 8.842], [-8.437, 1.293, 9.363], [-5.692, 1.609, 10.024], [-1.25, -1.654, 10.005], [-10.186, -4.232, 10.253], [-6.049, -9.211, 10.323], [-6.479, 4.272, 10.272], [-3.335, -4.676, 10.488], [-7.924, -5.569, 10.462], [-8.038, -2.481, 10.556], [-3.7, -0.23, 10.642], [-3.708, -7.639, 11.044], [-9.172, -0.07, 11.541], [-7.985, -8.188, 11.815], [-0.704, 0.392, 11.91], [-5.692, -4.713, 12.27], [-3.979, -2.524, 12.386], [-6.678, 1.316, 12.444], [-1.394, -2.983, 12.401], [-9.375, -5.007, 12.762], [-3.04, -5.842, 13.095], [-6.908, 4.041, 12.98], [-4.082, 0.759, 13.198], [-7.853, -2.896, 13.254], [-3.796, -8.984, 13.426], [-6.959, -6.641, 13.719], [-5.752, -1.608, 14.169], [-8.648, -0.117, 14.517], [-6.306, -9.209, 14.74], [-3.552, -3.867, 14.902], [-5.118, 4.094, 15.111], [-7.713, 5.888, 15.004], [-2.658, -0.905, 15.036], [-4.59, -6.708, 15.102], [-9.851, -2.879, 15.265], [-7.097, -4.479, 15.373], [-8.022, 2.795, 15.32], [-5.321, 1.021, 15.53], [-4.874, -1.46, 17.378], [-6.936, -7.119, 17.385], [-2.157, -3.136, 17.519], [-4.229, -8.936, 17.473], [-7.577, 0.514, 17.538], [-9.56, -5.123, 17.434], [-3.098, 1.113, 17.826], [-5.094, -4.54, 17.765], [-0.427, -0.695, 17.774], [-2.457, -6.285, 17.509], [-5.838, 3.091, 17.925], [-7.862, -2.552, 17.82], [-2.768, -1.288, 20.014], [-4.837, -6.905, 19.901], [-8.14, 2.592, 19.958], [-10.199, -3.022, 19.987], [-5.46, 0.698, 20.074], [-7.448, -4.975, 19.895], [-4.964, -10.112, 20.457], [-3.04, -4.438, 20.15], [-10.358, -6.17, 20.481], [-8.372, -0.501, 20.346], [-7.69, -8.152, 20.5], [-5.663, -2.411, 20.29]]}}], "notes_on_the_results": {"notes": ["in cells 2 and 3 the two interfaces together are rich in the semiconductor's anions, as the search could choose among a face's endings and add atoms; a real contact with fewer to draw on could have another barrier", "at electron barriers under 0.23 eV the Fermi level is inside r²SCAN's own conduction band, whose electrons may hold the barrier up", "in all of its cells the two crystals have mixed, so the interface isn't abrupt: the barrier there is that of the mixed layer found, and not of the contact's own crystal and face, and the interface energy includes the heat of that reaction, as far as this thin cell and short search let it go", "the search could add or remove atoms at the chemical potentials given, as if from a reservoir, and the interface energy includes what that gained; had the two crystals been their only source, with pure elements left over, the same cells would give −2.59 J/m², or less if those elements reacted in turn", "the calculated gap is 0.2 to 0.4 eV narrower than the measured one"]}, "run_times": ["structure search with the learned potential PET-MAD, 6 runs (128 to 223 atoms): 335 to 675 s each on 16 vCPUs (AMD EPYC, Intel Xeon).", "r²SCAN relaxation in our DFT code, 2 runs (128 to 168 atoms): 477 to 681 s each on 16 vCPUs (Intel Xeon).", "r²SCAN single point in our DFT code (128 atoms): 512 s on 60 vCPUs (AMD EPYC).", "r²SCAN relaxation in our DFT code, 2 runs (205 to 210 atoms): 393 to 722 s each on 60 vCPUs (AMD EPYC).", "r²SCAN single point in our DFT code, 3 runs (168 to 210 atoms): 158 to 529 s each on 60 vCPUs (AMD EPYC)."]}